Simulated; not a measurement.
{"formula": "Sr2MnWO6", "space_group": "P2_1/c", "property": "electric field gradients and quadrupole couplings", "method": {"name": "r²SCAN+U (U = 1.7 eV on Mn and 3 eV on W)", "program": "dft", "known_error": "In our tests on 74 crystals, none a known magnet or with a U, 83 quadrupole couplings lay typically 10% from the measured ones, but small ones can be far off, and in four salts with nearly degenerate d orbitals Fe's Mössbauer splittings were mostly 1.6 to 3 times too large."}, "notes": ["The gradients are for atoms at rest. Vzz is the tensor's principal value of largest size. A coupling is the size of eQVzz/h, for the isotope's tabulated quadrupole moment Q (Stone, IAEA, INDC(NDS)-0833, 2021). A site's number counts its element's sites in the structure's order.", "Spin–orbit coupling is left out, which can move the gradients at and beside W. In our tests it moved some heavy elements' by next to nothing, and Bi's in Bi₂Se₃ by over half.", "We haven't compared a gradient at W with measurement, so the known error doesn't cover it.", "The gradients are those of the magnetic state, whose order, uneven filling of the orbitals or slight distortion can give a site a gradient or an asymmetry that the structure's symmetry forbids. Where it makes a site's atoms differ, the largest is given. An NQR line leaves out the hyperfine field of that order, which would split it.", "The remaining notes are on the crystal's structure and ground state.", "In our tests on oxides of divalent Mn or Ni, the gap in r²SCAN with a U was mostly too narrow, by up to 1.8 eV.", "r²SCAN+U can choose the wrong magnetic order, or give one to a crystal that really has none."], "caution": "The crystal's structure or ground state is in some doubt; see the notes after the results.", "structure": {"cell": {"a": 5.679, "b": 5.694, "c": 9.819, "beta": 125.24}, "sites": [["Sr", "4e", 0.2543, 0.028, 0.7495], ["Mn", "2a", 0, 0, 0], ["W", "2d", 0.5, 0, 0.5], ["O", "4e", 0.2006, 0.0134, 0.2649], ["O", "4e", 0.2664, 0.7039, 0.0326], ["O", "4e", 0.3334, 0.2321, 0.0347]], "relaxed_in": "r²SCAN+U (U = 1.7 eV on Mn and 3 eV on W)", "starting_structure": "a measured one from the Crystallography Open Database"}, "values": {"sites": {"Sr": {"Vzz_1e21_V_per_m2": -3.96, "asymmetry": 0.66, "isotope": "87Sr", "quadrupole_coupling_size_MHz": 29.2, "highest_NQR_line_MHz": 4.69}, "Mn": {"Vzz_1e21_V_per_m2": 0.46, "asymmetry": 0.28, "Vzz_axis": "at 83° to its shortest bond (to O)", "isotope": "55Mn", "quadrupole_coupling_size_MHz": 3.7, "highest_NQR_line_MHz": 1.09}, "W": {"Vzz_1e21_V_per_m2": 1.74, "asymmetry": 0.6}, "O1": {"Vzz_1e21_V_per_m2": 2.07, "asymmetry": 0.34, "isotope": "17O", "quadrupole_coupling_size_MHz": 1.28, "highest_NQR_line_MHz": 0.377}, "O2": {"Vzz_1e21_V_per_m2": 1.99, "asymmetry": 0.51, "isotope": "17O", "quadrupole_coupling_size_MHz": 1.23, "highest_NQR_line_MHz": 0.354}, "O3": {"Vzz_1e21_V_per_m2": 2.08, "asymmetry": 0.52, "isotope": "17O", "quadrupole_coupling_size_MHz": 1.29, "highest_NQR_line_MHz": 0.369}}}, "ground_state": {"method": "r²SCAN+U", "program": "dft", "energy_above_hull_meV_per_atom": 0, "magnetic_order": "antiferromagnetic"}, "notes_on_the_results": {"notes": ["By Löwdin's projections, Mn's d orbitals hold 5.22 electrons, and dxy + dx²−y² − (dxz + dyz)/2 − dz² is 0.00, with z along the axis of Vzz. These counts move charge from anions to cations, so they compare only between sites with like neighbours, and to about 0.03 electron. A positive imbalance makes Vzz more positive, but uneven p orbitals, which aren't counted, often outweigh it.", "The remaining notes are on the crystal's structure and ground state.", "In rougher runs, whose k-points may differ, another magnetic order has nearly the lowest one's energy, and a gap in r²SCAN+U that is about 0.4 eV narrower."]}, "run_times": {"this_property": ["r²SCAN+U single point with electric field gradients (40 atoms, 80 k-points, spin-polarised): 31 s on 16 vCPUs (AMD EPYC).", "r²SCAN+U single point (40 atoms, 80 k-points, spin-polarised): 47 s on 16 vCPUs (AMD EPYC).", "Together these used 21 vCPU-minutes."]}}